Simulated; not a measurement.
{"material": "amorphous SiO₂/largely crystalline HfO₂ with an oxide layer of 75% Y and 25% Ga", "family": "dipole layers between amorphous silica and largely crystalline hafnia", "design": {"dopant": "Ga", "codopant": "Y", "share": 75}, "added_cations_1e14_per_cm2": {"Ga": 1.81, "Y": 5.44}, "method": "Learned potentials made this structure. NEP89 quenched the two films, and PET-MAD relaxed them, and then, with every mass set to 25 u, melted the middle of the stack at 5000 K, held it at 3200 K for 4.5 ps, cooled it to 1400 K in 9 ps and then to 100 K, and relaxed it. r²SCAN at 500 eV (PAW, Γ point, dipole correction) then relaxed it for up to 12 steps, towards 0.12 eV/Å. Atoms tagged 0 stayed where the potentials put them, and those tagged 2 moved as one body. The undoped stacks' and crystalline oxides' values were calculated beforehand in the DFT code, with the same PAW files. A threshold shift is the vacuum step of a blank, which is the same stack with a layer of HfO₂, less this stack's.", "check_against_measurements": "This method missed its check: for six elements, differences between mean shifts were 0.32 V off, where 0.25 was allowed and predicting no change gives 0.44. That supports a large change's direction, and not its size. The other quantities are unchecked. No measured shift was compared for Ga. Measured with Y alone, in other stacks: −0.14 V for 0.1 nm of its oxide, and −0.22 V for 0.7 nm (Zheng et al., IEEE Transactions on Electron Devices, 2022).", "limits": "There is no silicon channel, gate metal or fixed charge, and the layer was put at the interface by hand. The potentials have no explicit long-range electrostatics. PET-MAD's energies favour large dipoles more than r²SCAN's do, so it probably exaggerates differences between layers. The slab's free faces can set its gap. The melt's height is fixed by an assumed volume for each oxide, which the added thickness mostly repeats.", "note": "This is one small glass. Its step scatters from glass to glass by 0.6 to 1.2 V, depending on the layer, so only the mean of many is a prediction. A state's shares are as the DFT code divides it among the atoms, and another division would give other shares.", "zero_of_the_shifts": "The blank only adds HfO₂ to HfO₂, which should shift nothing, yet its vacuum step lies 0.26 ± 0.05 V from that of the stack with no layer, for an unknown cause. So the zero of these shifts is unsure by about that much, and those from the blank were mostly more negative than the measured ones. This layer's mean shift is negative from the blank and positive from the stack with no layer, so the calculation doesn't show which way it moves a threshold.", "threshold_shift_of_all_cells_V": {"mean": -0.229, "standard_error": 0.067, "cells": 128, "mean_from_the_stack_with_no_layer": 0.036}, "r2SCAN": {"vacuum_step_hafnia_less_silica_eV": -0.359, "slab_gap_eV": 3.376, "highest_filled_state_shares": {"Si": 0.0, "O": 0.95, "Hf": 0.05, "Ga": 0.0, "Y": 0.0}, "lowest_empty_state_shares": {"Si": 0.15, "O": 0.57, "Hf": 0.0, "Ga": 0.25, "Y": 0.02}, "threshold_shift_V": -1.616, "largest_force_left_eV_per_angstrom": 0.101, "dopants": {"Ga": {"effective_coordination_number": 3.81, "oxygen_bond_angstrom": 1.853, "share_of_its_oxygens_on_Si": 0.5, "share_of_its_oxygens_on_Hf": 0.38}, "Y": {"effective_coordination_number": 5.27, "oxygen_bond_angstrom": 2.282, "share_of_its_oxygens_on_Si": 0.48, "share_of_its_oxygens_on_Hf": 0.59}}, "Si_O_Si_bridges": 41, "oxygens_on_one_Si": 14, "O_O_bonds": 0}, "structure_from_the_learned_potentials": {"cell_angstrom": [10.5, 10.5, 29.0], "elements": "Si Si O O O Si O Si Si O O Si O O Si O O O O O O Si O O Si Si Si Si O O O Si O O O O Si O Si O O O O O Si O O O Si O O Si O Si O O Si O O O Si O Si O O O O O Si O Si O O O O Hf O Hf O Hf O O Hf O Hf Hf O O Hf O O O Hf O Hf O Hf O O O Hf O Hf O Hf Hf O Hf O O O O O O O O O O O O Hf O O O O Hf Hf O O Hf O O O Hf Hf Hf O Hf O O Hf O O O Ga O Y O O Ga O O Y Y O O O O Y O Y O O Y", "tags": "01101100010001111011011010111101100111011111110010010011101000001100010021211111222212222112121221111122111221211121212122121212122221222111221111111111111111111111", "positions_angstrom": [[5.265, 9.789, 6.197], [7.55, 5.763, 9.329], [2.828, 4.158, 13.147], [4.364, 3.748, 6.602], [5.8, 8.59, 11.915], [1.364, 4.748, 12.947], [2.082, 4.79, 7.252], [4.171, 7.804, 8.21], [0.012, 1.104, 6.924], [3.395, 9.364, 11.801], [4.382, 6.175, 7.93], [0.307, 8.926, 5.932], [2.952, 1.602, 7.407], [7.192, 1.652, 12.044], [9.309, 9.149, 11.12], [8.864, 0.163, 10.706], [8.453, 2.208, 14.443], [5.263, 8.869, 7.574], [6.571, 6.454, 10.369], [0.272, 9.37, 11.793], [6.665, 4.502, 8.723], [4.354, 8.144, 11.317], [1.75, 2.922, 9.164], [0.81, 10.486, 6.036], [1.011, 10.124, 13.016], [8.231, 9.89, 6.169], [2.128, 7.434, 14.354], [6.946, 8.366, 13.059], [0.722, 4.766, 11.392], [2.006, 0.797, 12.444], [0.596, 0.721, 8.422], [8.208, 3.273, 15.681], [5.521, 3.371, 13.375], [3.448, 6.298, 5.561], [4.139, 8.991, 5.271], [8.361, 8.509, 12.23], [3.256, 0.423, 11.476], [7.723, 2.23, 9.523], [2.056, 1.378, 8.74], [1.161, 6.265, 13.634], [9.367, 8.266, 9.765], [1.666, 8.962, 13.943], [6.908, 9.389, 14.28], [7.041, 2.478, 18.902], [10.06, 4.3, 10.377], [4.557, 1.295, 11.883], [1.498, 8.148, 5.141], [10.365, 4.466, 8.729], [8.326, 1.635, 10.881], [6.758, 9.815, 5.511], [2.825, 8.132, 7.352], [6.378, 3.13, 9.404], [8.307, 6.558, 8.022], [2.994, 7.885, 5.744], [4.16, 8.226, 9.721], [2.863, 0.65, 9.918], [5.72, 2.375, 12.152], [8.932, 0.849, 6.561], [0.034, 0.632, 13.908], [9.318, 9.075, 5.243], [3.603, 5.219, 6.822], [0.397, 2.699, 6.813], [4.455, 2.186, 7.208], [5.073, 0.924, 6.371], [5.774, 3.461, 10.895], [8.657, 5.067, 10.397], [5.297, 2.321, 8.607], [10.45, 8.149, 7.351], [1.056, 3.74, 7.922], [3.943, 6.68, 11.765], [9.045, 8.014, 8.18], [8.076, 9.159, 7.602], [2.072, 5.707, 23.799], [4.711, 1.206, 15.499], [9.068, 5.707, 23.796], [9.216, 8.543, 17.894], [8.99, 9.853, 19.797], [3.804, 6.038, 19.828], [3.598, 7.435, 18.232], [7.262, 0.584, 19.656], [9.061, 2.897, 23.855], [2.067, 0.456, 23.805], [0.319, 1.748, 23.433], [0.323, 0.495, 21.849], [9.055, 3.299, 18.778], [9.075, 9.586, 22.336], [9.073, 0.458, 23.807], [0.318, 3.221, 22.047], [3.82, 6.997, 23.431], [6.803, 6.817, 13.617], [7.315, 7.82, 18.191], [5.57, 8.146, 23.858], [7.333, 6.223, 19.723], [5.566, 0.456, 23.792], [3.793, 6.376, 16.4], [7.328, 0.489, 21.849], [2.071, 4.334, 22.328], [9.075, 4.654, 20.229], [2.096, 4.519, 20.016], [9.074, 1.8, 20.063], [5.704, 3.792, 18.029], [5.773, 9.816, 20.182], [9.065, 4.332, 22.329], [7.306, 5.743, 21.849], [0.335, 6.041, 19.744], [2.04, 8.675, 18.658], [2.154, 1.909, 16.415], [5.563, 4.336, 22.332], [2.072, 2.899, 23.856], [9.13, 7.148, 19.784], [2.07, 8.149, 23.857], [1.841, 9.883, 20.217], [5.52, 7.191, 19.855], [2.273, 4.609, 16.252], [7.324, 8.467, 22.046], [3.873, 4.967, 18.144], [5.565, 5.704, 23.81], [0.488, 7.419, 18.154], [3.808, 0.487, 21.844], [4.056, 2.497, 18.062], [5.571, 9.578, 22.328], [5.563, 2.897, 23.856], [2.042, 7.154, 20.135], [3.821, 8.463, 22.038], [0.553, 10.001, 17.986], [3.815, 1.747, 23.425], [2.191, 3.566, 18.021], [3.817, 3.211, 22.031], [5.591, 4.621, 20.045], [7.319, 6.996, 23.433], [0.323, 8.467, 22.036], [0.324, 5.744, 21.844], [7.313, 3.217, 22.037], [0.214, 0.585, 19.765], [0.323, 7.0, 23.427], [2.072, 9.585, 22.33], [3.824, 5.74, 21.847], [5.412, 8.71, 18.375], [6.792, 2.826, 16.308], [0.31, 3.812, 13.809], [7.316, 1.75, 23.427], [9.075, 8.147, 23.859], [5.167, 4.882, 16.013], [7.44, 5.021, 18.058], [9.912, 2.335, 13.326], [5.358, 7.66, 16.521], [6.863, 0.469, 15.727], [1.797, 7.301, 15.954], [0.65, 2.204, 18.645], [3.709, 0.964, 17.002], [3.66, 6.964, 14.407], [0.197, 4.727, 18.113], [3.844, 3.266, 14.926], [0.138, 5.749, 16.116], [3.6, 9.869, 17.85], [9.142, 7.335, 16.269], [9.582, 2.702, 11.307], [8.841, 10.202, 16.7], [5.634, 5.555, 12.175], [8.534, 4.81, 15.378], [0.106, 0.949, 16.345], [9.355, 2.753, 16.765], [6.426, 10.434, 17.837], [7.142, 6.534, 15.912]]}, "structure_after_r2SCAN": {"cell_angstrom": [10.5, 10.5, 29.0], "elements": "Si Si O O O Si O Si Si O O Si O O Si O O O O O O Si O O Si Si Si Si O O O Si O O O O Si O Si O O O O O Si O O O Si O O Si O Si O O Si O O O Si O Si O O O O O Si O Si O O O O Hf O Hf O Hf O O Hf O Hf Hf O O Hf O O O Hf O Hf O Hf O O O Hf O Hf O Hf Hf O Hf O O O O O O O O O O O O Hf O O O O Hf Hf O O Hf O O O Hf Hf Hf O Hf O O Hf O O O Ga O Y O O Ga O O Y Y O O O O Y O Y O O Y", "tags": "01101100010001111011011010111101100111011111110010010011101000001100010021211111222212222112121221111122111221211121212122121212122221222111221111111111111111111111", "positions_angstrom": [[5.265, 9.789, 6.197], [7.519, 5.785, 9.311], [2.783, 4.327, 13.036], [4.364, 3.748, 6.602], [5.796, 8.722, 11.751], [1.32, 4.915, 12.85], [2.082, 4.79, 7.252], [4.171, 7.804, 8.21], [0.012, 1.104, 6.924], [3.367, 9.415, 11.827], [4.382, 6.175, 7.93], [0.307, 8.926, 5.932], [2.952, 1.602, 7.407], [7.174, 1.679, 11.969], [9.3, 9.21, 11.06], [8.833, 0.2, 10.59], [8.348, 2.402, 14.251], [5.263, 8.869, 7.574], [6.525, 6.501, 10.312], [0.265, 9.5, 11.685], [6.665, 4.502, 8.723], [4.329, 8.224, 11.271], [1.756, 2.923, 9.157], [0.81, 10.486, 6.036], [0.932, 10.298, 12.919], [8.231, 9.89, 6.169], [2.002, 7.625, 14.217], [6.894, 8.491, 12.938], [0.689, 4.858, 11.306], [1.993, 0.921, 12.377], [0.596, 0.721, 8.422], [8.046, 3.456, 15.478], [5.49, 3.432, 13.31], [3.448, 6.298, 5.561], [4.139, 8.991, 5.271], [8.356, 8.604, 12.188], [3.254, 0.466, 11.463], [7.735, 2.262, 9.455], [2.056, 1.378, 8.74], [1.075, 6.452, 13.458], [9.372, 8.271, 9.752], [1.527, 9.162, 13.899], [6.802, 9.537, 14.131], [6.872, 2.682, 18.69], [10.019, 4.341, 10.346], [4.558, 1.333, 11.848], [1.498, 8.148, 5.141], [10.365, 4.466, 8.729], [8.313, 1.664, 10.816], [6.758, 9.815, 5.511], [2.825, 8.132, 7.352], [6.379, 3.137, 9.384], [8.307, 6.558, 8.022], [2.994, 7.885, 5.744], [4.059, 8.308, 9.687], [2.884, 0.653, 9.897], [5.712, 2.416, 12.113], [8.932, 0.849, 6.561], [-0.071, 0.816, 13.746], [9.318, 9.075, 5.243], [3.603, 5.219, 6.822], [0.397, 2.699, 6.813], [4.455, 2.186, 7.208], [5.073, 0.924, 6.371], [5.77, 3.487, 10.855], [8.618, 5.101, 10.383], [5.297, 2.321, 8.607], [10.45, 8.149, 7.351], [1.056, 3.74, 7.922], [3.942, 6.747, 11.69], [9.045, 8.014, 8.18], [8.076, 9.159, 7.602], [1.881, 5.916, 23.57], [4.546, 1.332, 15.268], [8.877, 5.915, 23.566], [9.057, 8.726, 17.688], [8.799, 10.05, 19.575], [3.626, 6.24, 19.614], [3.427, 7.623, 18.037], [7.086, 0.786, 19.442], [8.87, 3.106, 23.626], [1.876, 0.665, 23.576], [0.128, 1.957, 23.204], [0.132, 0.703, 21.62], [8.883, 3.493, 18.571], [8.884, 9.794, 22.106], [8.882, 0.666, 23.577], [0.127, 3.43, 21.817], [3.629, 7.205, 23.202], [6.711, 6.953, 13.495], [7.148, 8.02, 17.979], [5.378, 8.355, 23.629], [7.163, 6.434, 19.512], [5.374, 0.665, 23.562], [3.648, 6.567, 16.224], [7.137, 0.698, 21.619], [1.88, 4.543, 22.098], [8.889, 4.864, 19.998], [1.912, 4.72, 19.785], [8.901, 1.992, 19.839], [5.541, 3.993, 17.827], [5.588, 10.021, 19.959], [8.874, 4.54, 22.1], [7.115, 5.952, 21.62], [0.161, 6.236, 19.52], [1.86, 8.856, 18.448], [1.986, 2.068, 16.187], [5.372, 4.545, 22.102], [1.881, 3.107, 23.626], [8.958, 7.356, 19.567], [1.879, 8.357, 23.628], [1.662, 10.084, 19.989], [5.348, 7.391, 19.648], [2.113, 4.772, 16.046], [7.133, 8.676, 21.817], [3.696, 5.153, 17.938], [5.374, 5.913, 23.58], [0.321, 7.598, 17.948], [3.617, 0.696, 21.614], [3.904, 2.691, 17.757], [5.38, 9.787, 22.099], [5.372, 3.105, 23.626], [1.865, 7.354, 19.929], [3.63, 8.672, 21.809], [0.37, 10.174, 17.77], [3.624, 1.956, 23.196], [2.014, 3.754, 17.802], [3.626, 3.42, 21.801], [5.416, 4.82, 19.818], [7.128, 7.205, 23.204], [0.132, 8.676, 21.807], [0.133, 5.953, 21.615], [7.122, 3.425, 21.807], [0.03, 0.768, 19.546], [0.132, 7.209, 23.198], [1.881, 9.793, 22.1], [3.633, 5.949, 21.618], [5.24, 8.908, 18.178], [6.627, 3.008, 16.092], [0.253, 4.005, 13.726], [7.124, 1.959, 23.198], [8.884, 8.355, 23.629], [5.022, 5.069, 15.828], [7.26, 5.239, 17.831], [9.857, 2.534, 13.228], [5.198, 7.832, 16.341], [6.7, 0.646, 15.537], [1.651, 7.446, 15.801], [0.495, 2.382, 18.428], [3.53, 1.117, 16.764], [3.538, 7.197, 14.247], [0.021, 4.91, 17.89], [3.745, 3.409, 14.819], [-0.029, 5.906, 15.891], [3.417, 10.038, 17.617], [8.999, 7.511, 16.081], [9.564, 2.765, 11.225], [8.664, 10.396, 16.509], [5.591, 5.601, 12.138], [8.374, 4.989, 15.168], [-0.069, 1.137, 16.168], [9.182, 2.947, 16.573], [6.239, 10.635, 17.628], [6.997, 6.71, 15.794]]}, "run_times": ["melt and quench of 2 cells with the learned potential PET-MAD, 64 runs (164 atoms): 2,831 to 5,038 s each on 4 vCPUs (AMD EPYC, Intel Xeon).", "r²SCAN relaxation, 128 runs (164 atoms): 103 to 878 s each on 16 vCPUs (AMD EPYC, Intel Xeon).", "HSE06 single point, 4 runs (164 atoms): 434 to 702 s each on 16 vCPUs (AMD EPYC, Intel Xeon)."]}